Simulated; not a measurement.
{"formula": "Ba2YPd4Sn3", "space_group": "P-4m2", "property": "electric field gradients and quadrupole couplings", "method": {"name": "r²SCAN", "program": "our DFT code", "known_error": "In our tests on 74 crystals, 83 quadrupole couplings of various elements lay typically 10% from the measured ones, and within 25% four times in five, though small ones can be far off."}, "notes": ["The gradients are for atoms at rest. Vzz is the tensor's principal value of largest size. A coupling is the size of eQVzz/h, for the isotope's tabulated quadrupole moment Q (Stone, IAEA, INDC(NDS)-0833, 2021). A site's number counts its element's sites in the structure's order.", "Spin–orbit coupling is left out, which can move the gradients at and beside Sn. In our tests it moved some heavy elements' by next to nothing, and Bi's in Bi₂Se₃ by over half."], "caution": "Some of these results are doubtful; see the notes after them.", "structure": {"cell": {"a": 4.723, "c": 11.28}, "sites": [["Ba", "2g", 0, 0.5, 0.2667], ["Y", "1a", 0, 0, 0], ["Pd", "1c", 0.5, 0.5, 0.5], ["Pd", "1d", 0, 0, 0.5], ["Pd", "2g", 0, 0.5, 0.8577], ["Sn", "1b", 0.5, 0.5, 0], ["Sn", "2g", 0, 0.5, 0.6153]], "relaxed_in": "r²SCAN", "starting_structure": "a calculated one from the Alexandria database"}, "values": {"sites": {"Ba": {"Vzz_1e21_V_per_m2": 3.87, "asymmetry": 0.65, "Vzz_axis": "along c (towards a neighbouring Sn)", "isotope": "137Ba", "quadrupole_coupling_size_MHz": 22.1, "highest_NQR_line_MHz": 11.8}, "Y": {"Vzz_1e21_V_per_m2": 10.3, "asymmetry": 0.0}, "Pd1": {"Vzz_1e21_V_per_m2": 5.06, "asymmetry": 0.0, "isotope": "105Pd", "quadrupole_coupling_size_MHz": 80.8, "highest_NQR_line_MHz": 24.2}, "Pd2": {"Vzz_1e21_V_per_m2": 2.69, "asymmetry": 0.0, "isotope": "105Pd", "quadrupole_coupling_size_MHz": 43.0, "highest_NQR_line_MHz": 12.9}, "Pd3": {"Vzz_1e21_V_per_m2": 17.0, "asymmetry": 0.34, "isotope": "105Pd", "quadrupole_coupling_size_MHz": 272, "highest_NQR_line_MHz": 79.8}, "Sn1": {"Vzz_1e21_V_per_m2": 4.46, "asymmetry": 0.0}, "Sn2": {"Vzz_1e21_V_per_m2": -1.82, "asymmetry": 0.44}}}, "ground_state": {"method": "r²SCAN", "program": "our DFT code", "energy_above_hull_meV_per_atom": 68, "magnetic_order": "none"}, "notes_on_the_results": {"notes": ["The gradient at Pd1, Pd2 and Pd3 is what is left of large parts that cancel. In our repeats of gradients over 0.3 × 10²¹ V/m² that passed our other checks, our DFT code's and VASP's sizes differed by over a quarter at 3 of 36 sites of Pd and 12 of 55 of Pt.", "At Y, Pd1, Pd2, Pd3, Sn1 and Sn2, a coarser mesh of k-points may change the gradient by up to a quarter, or by 0.04 × 10²¹ V/m² where it is small."]}, "run_times": {"this_property": ["Our DFT code, r²SCAN single point with electric field gradients, 2 runs (10 atoms): 17 s (768 k-points) and 22 s (1,568 k-points) on 16 vCPUs (AMD EPYC)."]}}